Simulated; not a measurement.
{"formula": "Ca2NCl", "space_group": "R-3m", "property": "lattice thermal conductivity", "of": {"temperature_K": 600}, "method": {"name": "the phonons' Boltzmann equation with three-phonon, four-phonon and isotope scattering, and wave-like tunnelling between branches, on forces from r²SCAN", "program": "Our DFT code, phono3py 4.13 and FourPhonon 1.3, with our own scripts for the force constants", "known_error": "In our test of r²SCAN near 300 K on 7 crystals with such strongly damped phonons, it was typically a factor of 1.4 from the measured value, and mostly too low."}, "notes": ["The crystal is taken as perfectly ordered, and any mixing of its elements on one kind of site, as in a solid solution, would usually lower the conductivity, and greatly if their masses differ widely.", "The conductivity is a mean over directions, for the perfect lattice as it is at 0 K, whether or not that survives to this temperature.", "The force constants were fitted to the forces in 108 randomly displaced supercells, with Born charges found by perturbation theory in our DFT code with r²SCAN.", "The strongest bonds set the cubic forces' share, which says little of a loosely held atom.", "The carriers' medians are weighted by the heat that each mode carries, and that of the free path needn't be the product of the other two. These medians follow whichever modes still carry the heat, so more scattering can raise them.", "The carriers' speed along a direction is only its part that way, and the figures that name no direction are of the mean.", "Branches are counted from the lowest at each wavevector.", "The phonons' mesh has 3,969 wavevectors, and a listed mode's share of the heat is that of all its equivalent wavevectors together. The modes nearest Γ also stand for the longer waves that the mesh misses, so their shares, and those of the lowest frequencies, depend on the mesh. The four-phonon rates are sampled at random, so the lifetime and share of a mode that is scattered mostly that way can be far off.", "Tunnelling between branches is in the conductivity, and is left out of the shares of the heat and of the medians.", "The grains' walls are taken to scatter every phonon. The values by axis within one grain have the bulk crystal's tunnelling.", "Wavevectors q are in the reciprocal axes of the conventional cell.", "The remaining notes are on the crystal's structure and ground state.", "The gap in r²SCAN is typically 20 to 30% too narrow, by our tests."], "caution": "Some of these results are doubtful; see the notes after them.", "structure": {"cell": {"a": 3.647, "c": 19.728}, "sites": [["Ca", "6c", 0, 0, 0.2713], ["N", "3a", 0, 0, 0], ["Cl", "3b", 0, 0, 0.5]], "relaxed_in": "r²SCAN", "starting_structure": "a calculated one from the Materials Project"}, "values": {"conductivity_W_per_m_K": 3.4, "conductivity_by_axis_W_per_m_K": {"a": 4.2, "b": 4.2, "c": 1.9}, "isotopically_pure_conductivity_W_per_m_K": 3.5, "conductivity_in_100_nm_grains_W_per_m_K": 3.0, "conductivity_by_axis_within_one_100_nm_grain_W_per_m_K": {"a": 3.7, "b": 3.7, "c": 1.7}, "frequency_below_which_heat_is_carried_in_100_nm_grains_cm-1": {"50%": 120, "90%": 260}, "percent_of_heat_by_the_lowest_three_branches_in_100_nm_grains": 67, "lattice_thermal_diffusivity_mm2_per_s": 1.6, "isochoric_heat_capacity_MJ_per_m3_K": 2.12, "heat_carriers": {"median_free_path_nm": 6.2, "median_speed_km_per_s": 3.3, "median_lifetime_ps": 1.9, "percent_of_heat_capacity_that_carries_half_the_heat": 4.2}, "heat_carriers_along_the_best_direction": {"median_speed_km_per_s": 2.4, "median_lifetime_ps": 1.7, "percent_of_heat_capacity_that_carries_half_the_heat": 3.3}, "heat_carriers_along_the_worst_direction": {"median_speed_km_per_s": 2.3, "median_lifetime_ps": 2.9, "percent_of_heat_capacity_that_carries_half_the_heat": 0.85}, "frequency_below_which_heat_is_carried_cm-1": {"50%": 111, "90%": 244}, "percent_of_heat_by_frequency_cm-1": {"0 to 50": 17, "50 to 100": 26, "100 to 150": 28, "150 to 200": 11, "200 to 250": 8, "250 to 300": 2, "300 to 350": 1, "350 to 400": 4, "over 400": 2}, "percent_of_heat_by_branch": {"1": 23, "2": 27, "3": 21, "4": 6, "5": 4, "6": 1, "7 to 12": 18}, "modes_that_carry_the_most_heat": [{"branch": 3, "at": "q = (1/21, 0, 0)", "equivalent_wavevectors": 6, "frequency_cm-1": 35, "speed_km_per_s": 6.8, "lifetime_ps": 17, "percent_of_heat": 3.6}, {"branch": 2, "at": "q = (1/21, 0, 0)", "equivalent_wavevectors": 6, "frequency_cm-1": 21, "speed_km_per_s": 4.1, "lifetime_ps": 31, "percent_of_heat": 2.4}, {"branch": 2, "at": "q = (0, 1/21, 1/3)", "equivalent_wavevectors": 6, "frequency_cm-1": 31, "speed_km_per_s": 4.0, "lifetime_ps": 18, "percent_of_heat": 1.3}, {"branch": 2, "at": "q = (1/21, 0, 1/3)", "equivalent_wavevectors": 6, "frequency_cm-1": 30, "speed_km_per_s": 4.0, "lifetime_ps": 15, "percent_of_heat": 1.1}, {"branch": 3, "at": "q = (1/21, 1/21, 0)", "equivalent_wavevectors": 6, "frequency_cm-1": 59, "speed_km_per_s": 6.5, "lifetime_ps": 6.8, "percent_of_heat": 1.1}, {"branch": 3, "at": "q = (0, 1/21, 1/3)", "equivalent_wavevectors": 6, "frequency_cm-1": 46, "speed_km_per_s": 6.0, "lifetime_ps": 5.2, "percent_of_heat": 0.8}, {"branch": 1, "at": "q = (1/21, 0, 1/3)", "equivalent_wavevectors": 6, "frequency_cm-1": 27, "speed_km_per_s": 3.6, "lifetime_ps": 13, "percent_of_heat": 0.7}, {"branch": 3, "at": "q = (1/21, 1/21, 1/3)", "equivalent_wavevectors": 12, "frequency_cm-1": 66, "speed_km_per_s": 6.2, "lifetime_ps": 2.6, "percent_of_heat": 0.7}], "heat_capacity_weighted_anharmonic_linewidth_percent_of_frequency": 4.7, "cubic_forces_at_classical_thermal_displacements_percent_of_harmonic": 22, "four_phonon_percent_of_heat_carrying_phonons_scattering": 18, "tunnelling_percent_of_conductivity": 8}, "ground_state": {"method": "r²SCAN", "program": "our DFT code", "energy_above_hull_meV_per_atom": 0, "magnetic_order": "none"}, "notes_on_the_results": {"notes": ["The conductivity would be 29% higher without four-phonon scattering, and 3% lower in the relaxation-time approximation.", "Our own correction for the longest sound waves, which phono3py's mesh samples poorly, gives 5% of the conductivity.", "Tunnelling isn't calculated again for the mean values without four-phonon scattering, with one isotope of each element and in grains, but is held at 0.26 W/(m K).", "By the fitted force constants, the lowest optical mode at Γ is 132 cm⁻¹, moving the atoms mostly perpendicular to c, with 73% of its kinetic energy on Cl and 25% on Ca; and the lowest mode of the waves that double the cell, at q = (0, 0, 3/2), is 71 cm⁻¹, moving the atoms mostly perpendicular to c, with 87% of its kinetic energy on Ca and 13% on N.", "At 600 K its phonons are strongly damped. Heat then also shifts their frequencies, which is left out, and can change the value by a third or more.", "A separate calculation of its harmonic spectrum, by frozen waves, found no imaginary mode at its own wavevectors.", "The remaining notes are on the crystal's structure and ground state.", "An estimate puts this formula's other structure higher. It rests on a stored DFT result in ABINIT's r²SCAN, shifted by a fit to the scale of our DFT code's r²SCAN. Only the shift depends on a structure that a learned potential relaxed."]}, "run_times": {"this_property": ["Drawing of randomly displaced supercells: 1 s on 4 vCPUs (AMD EPYC).", "Our DFT code, r²SCAN single point, 110 runs: from 6 s (16 atoms, 2×2×2 k-mesh) to 29 s (32 atoms, 2×2×2 k-mesh) on 4 vCPUs (AMD EPYC), summing to 25 min.", "Our DFT code, r²SCAN single point, 2 runs (32 atoms, 18 k-points): 12 to 13 s each on 16 vCPUs (AMD EPYC).", "Our DFT code, r²SCAN DFPT permittivity and Born charges with their ground state (4 atoms, 242 k-points, further k-points of its own for the field's response): 10 s on 4 vCPUs (AMD EPYC).", "phono3py and FourPhonon, phonon Boltzmann transport with three-phonon scattering and randomly sampled four-phonon processes, after a fit of force constants to given forces (4 atoms, 3,969 three-phonon q-points): 3.6 min on 16 vCPUs (Intel Xeon).", "Together these used 2.8 vCPU-hours."]}}